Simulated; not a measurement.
{"formula": "Sr2ZnFeO6", "space_group": "Fm-3m", "property": "magnetic ordering temperature, exchange couplings and magnons", "method": {"name": "r²SCAN linear response, with a classical Monte Carlo", "program": "The DFT code and UppASD 6.0.2"}, "notes": ["The spins are turned slightly, with all the electrons free to relax, and the energy is mapped on E = −Σ J e·e over pairs of unit vectors, so a positive J favours parallel spins.", "The response leaves out the U with which the crystal was relaxed.", "The Curie–Weiss temperature is much rougher than an ordering temperature, and can have the wrong sign where couplings compete.", "A coupling's neighbours are the number of such pairs that an atom of its first site has, on average.", "The remaining notes are on the crystal's structure and ground state.", "r²SCAN+U can choose the wrong magnetic order, or give one to a crystal that really has none."], "caution": "Some of these results are doubtful; see the notes after them.", "values": {"curie_temperature_K": 104, "mean_field_temperature_K": 111, "curie_weiss_temperature_K": 111, "model_keeps_the_order": true, "magnon_bandwidth_meV": 17, "mean_spins_with_what_they_induce_μB": {"Fe": 4.0}, "chief_couplings": [{"pair": "Fe–Fe", "distance_Å": 5.48, "neighbours": 12, "J_meV": 0.92}, {"pair": "Fe–Fe", "distance_Å": 7.74, "neighbours": 6, "J_meV": 1.25}, {"pair": "Fe–Fe", "distance_Å": 9.48, "neighbours": 24, "J_meV": 0.15}, {"pair": "Fe–Fe", "distance_Å": 10.95, "neighbours": 12, "J_meV": 0.16}, {"pair": "Fe–Fe", "distance_Å": 12.24, "neighbours": 24, "J_meV": 0.1}, {"pair": "Fe–Fe", "distance_Å": 14.49, "neighbours": 48, "J_meV": 0.03}]}, "structure": {"cell": {"a": 7.744}, "sites": [["Sr", "8c", 0.25, 0.25, 0.25], ["Zn", "4a", 0, 0, 0], ["Fe", "4b", 0.5, 0.5, 0.5], ["O", "24e", 0.2609, 0, 0]], "relaxed_in": "r²SCAN+U (U = 2.5 eV on Fe)", "starting_structure": "a calculated one from the Open Quantum Materials Database"}, "ground_state": {"method": "r²SCAN+U", "program": "dft", "energy_above_hull_meV_per_atom": 79, "magnetic_order": "ferromagnetic"}, "notes_on_the_results": {"notes": ["An oxide or a halide without a gap is often a false metal, whose couplings can be far from the real crystal's.", "In this calculation it is a metal. The moment on O (0.24 μB) counts as induced, and not as a spin. Induced moments are by Hirshfeld's partitioning.", "All of one atom's couplings add up to: Fe +28.8 meV. The model fades them out between 12 and 24 Å, and each sum is of the faded ones, though the chief couplings are given whole.", "In the model this order is stable against every small turn, so no spiral, canting or other order lies lower.", "The magnons are from linear spin-wave theory without anisotropy, and the stiffness D of ħω = Dq² is 186 meV Å². That is an exchange stiffness A of 2.6 pJ/m. But the long waves depend too much on distant couplings for that to be given as a value. The higher magnons would be broadened by the electrons' spin flips.", "The response is on a k-mesh of 729 points, with a smearing of 0.1 eV.", "A metal's distant couplings converge slowly. In our test on 142 metals of up to 16 atoms, by the force theorem, a k-mesh 1.5 times as fine, with the couplings faded out by 36 Å, changed the mean-field temperature by a median 1%. It changed those stiffnesses and magnon speeds that we would give as values by a median 3%, and one in ten by over 14%, and it reversed the order's stability against small turns in 9 of the metals.", "The remaining notes are on the crystal's structure and ground state.", "The Fe ions lie on a symmetry axis and, by a rough count from the net moment, may have their d level partly filled. Uniform strains that split it led to no clearly lower state, but no run started from a Jahn–Teller distortion that alternates from ion to ion. So r²SCAN+U could have missed a gap that needs such a distortion, or an order of the orbitals or charges.", "The crystal comes out as a metal with its U, which suits insulators: a U favours moments, and an order of charges or orbitals that would open a gap can be missed."]}, "run_times": {"this_property": ["r²SCAN single point (10 atoms, 5×5×5 k-mesh, spin-polarised, light settings): 5 s on 4 vCPUs (Intel Xeon).", "r²SCAN single point with exchange couplings (10 atoms, 9×9×9 k-mesh, spin-polarised): 5.9 min on 4 vCPUs (Intel Xeon).", "UppASD, classical Heisenberg Monte Carlo temperature scan with the model's ground state and spin waves (1 spin and 265 couplings per cell, supercells of some thousands of spins): 3.1 min on 2 vCPUs (AMD EPYC).", "Together these used 30 vCPU-minutes."]}}